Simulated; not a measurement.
{"formula": "C24H32Br2N4O6", "space_group": "P-1", "property": "band gap under pressure", "method": {"name": "r²SCAN+rVV10, from cells of slightly less and more volume with the shape and atoms relaxed, at 0 K", "program": "dft", "known_error": "In our tests of r²SCAN on nine mostly stiff crystals without moments, the gap's dE/d ln V was on average 1.0 eV from the measured one and its dE/dP 7 meV per GPa, though a soft crystal's error per GPa can be many times that."}, "notes": ["Its molecules, chains or layers are only weakly bound to one another, so the modulus, and any slope per GPa, is rough.", "The remaining notes are on the crystal's structure and ground state.", "In a crystal of molecules, the gap in r²SCAN+rVV10 was typically 35 to 45% narrower than by G₀W₀ in our tests."], "values": {"gap_slope_with_pressure_meV_per_GPa": -85.5, "gap_slope_with_log_volume_eV": 1.0, "least_direct_gap_slope_with_log_volume_eV": 1.0, "hydrostatic_bulk_modulus_GPa": 11.7}, "structure": {"cell": {"a": 5.247, "b": 8.42, "c": 14.782, "alpha": 100.27, "beta": 92.75, "gamma": 103.33}, "sites": [["C", "2i", 0.0038, 0.2998, 0.4446], ["C", "2i", 0.0467, 0.9199, 0.988], ["C", "2i", 0.0819, 0.864, 0.6232], ["C", "2i", 0.0947, 0.0209, 0.387], ["C", "2i", 0.1389, 0.494, 0.213], ["C", "2i", 0.1519, 0.7483, 0.306], ["C", "2i", 0.2412, 0.9038, 0.0634], ["C", "2i", 0.3463, 0.4728, 0.2668], ["C", "2i", 0.3449, 0.7482, 0.0432], ["C", "2i", 0.3637, 0.7357, 0.3636], ["C", "2i", 0.4414, 0.2495, 0.8846], ["C", "2i", 0.4612, 0.5958, 0.3429], ["H", "2i", 0.0072, 0.7204, 0.4848], ["H", "2i", 0.0449, 0.401, 0.1529], ["H", "2i", 0.1184, 0.1296, 0.7297], ["H", "2i", 0.0863, 0.8453, 0.6946], ["H", "2i", 0.1236, 0.1875, 0.024], ["H", "2i", 0.1241, 0.6188, 0.5666], ["H", "2i", 0.1366, 0.9175, 0.9223], ["H", "2i", 0.1512, 0.9085, 0.1288], ["H", "2i", 0.206, 0.3634, 0.4376], ["H", "2i", 0.1897, 0.6345, 0.0399], ["H", "2i", 0.1969, 0.3681, 0.8469], ["H", "2i", 0.2829, 0.928, 0.6138], ["H", "2i", 0.4082, 0.0124, 0.0749], ["H", "2i", 0.3757, 0.4175, 0.6137], ["H", "2i", 0.4243, 0.7326, 0.9757], ["H", "2i", 0.447, 0.8321, 0.423], ["O", "2i", 0.2723, 0.0497, 0.4485], ["O", "2i", 0.3359, 0.3788, 0.8999], ["O", "2i", 0.3704, 0.1358, 0.8175], ["N", "2i", 0.0336, 0.8797, 0.319], ["N", "2i", 0.0442, 0.6292, 0.232], ["Br", "2i", 0.4654, 0.2759, 0.2375]], "relaxed_in": "r²SCAN+rVV10", "starting_structure": "a measured one from the Crystallography Open Database"}, "ground_state": {"method": "r²SCAN+rVV10", "program": "dft", "energy_above_hull_meV_per_atom": 177, "band_gap_eV": 3.41, "magnetic_order": "none"}, "notes_on_the_results": {"notes": ["With 2% less and more volume (steps of 0.02 in ln V), and the shape and atoms relaxed, the pressure changes by +0.26 and −0.21 GPa, which is a bulk modulus of 11.7 GPa. Each 1% of volume changes a by 0.22%, b by 0.36% and c by 0.36%, and the angles too.", "The r²SCAN+rVV10 gap changes by −21 meV when squeezed and by +19 meV when stretched, so dE/d ln V is 1.00 eV and dE/dP is −85.5 meV per GPa.", "The gap stays direct, so the least direct gap has nearly the same slope.", "The remaining notes are on the crystal's structure and ground state.", "Its volume ends 6% smaller than in the measured structure from which it began. The calculation leaves out thermal and zero-point expansion."]}, "run_times": {"this_property": ["r²SCAN+rVV10 relaxation in a fixed cell, 11 runs (68 atoms, 80 k-points): from 57 s (4 steps) to 3.1 min (9 steps) on 16 vCPUs (Intel Xeon), summing to 22 min.", "r²SCAN+rVV10 single point with band energies, 3 runs (68 atoms, 20 k-points, bands at 41 k-points): 19 to 23 s each on 16 vCPUs (Intel Xeon), summing to 63 s.", "Together these used 6.3 vCPU-hours."]}}